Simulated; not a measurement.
{"formula": "Ag3Cr2TiSe6", "space_group": "C2/m", "property": "Bader charges", "method": {"name": "r²SCAN, with Bader's analysis of the density", "program": "our DFT code", "known_error": "In our tests on over 100 crystals, our DFT code's and VASP's mean charges of an element differed by 0.01 e in the median, and by about 0.3 e at most, in perchlorates, where our DFT code's match a calculation with all the electrons."}, "notes": ["A Bader charge is not an oxidation state: in a salt it's usually smaller, and in an alloy it also counts how the atoms share the space.", "Our own script averages the atoms' charges, and gives any maximum of the density on a bond between two like atoms of a non-metal or metalloid to those atoms.", "Electrons between the atoms, as in an electride, count as an atom's unless the density has a maximum there.", "The remaining notes are on the crystal's structure and ground state.", "r²SCAN can give a metal moments that are too large, or that the real one lacks, and can choose the wrong order."], "caution": "The crystal's structure or ground state is in some doubt; see the notes after the results.", "structure": {"cell": {"a": 6.413, "b": 11.094, "c": 7.984, "beta": 104.39}, "sites": [["Ag", "2a", 0, 0, 0], ["Ag", "4g", 0, 0.2965, 0], ["Cr", "4h", 0, 0.1671, 0.5], ["Ti", "2d", 0, 0.5, 0.5], ["Se", "4i", 0.1048, 0, 0.3203], ["Se", "8j", 0.114, 0.329, 0.3189]], "relaxed_in": "r²SCAN", "starting_structure": "a calculated one from the Alexandria database"}, "values": {"mean_charges_e": {"Ag": 0.28, "Cr": 1.27, "Ti": 1.64, "Se": -0.83}, "mean_basin_volumes_Å3": {"Ag": 26.8, "Cr": 10.5, "Ti": 10.5, "Se": 27.2}}, "ground_state": {"method": "r²SCAN", "program": "our DFT code", "energy_above_hull_meV_per_atom": 67, "magnetic_order": "ferrimagnetic", "kind_of_order_is_decided_in_this_method": false}, "notes_on_the_results": {"notes": ["The remaining notes are on the crystal's structure and ground state.", "The magnetic order is undecided, since the lowest states are too close to rank with confidence.", "The gap depends on the order: in r²SCAN and on the same k-points, another state, with opposed spins and no net moment, has a gap of 0.41 eV.", "The ground state's bands, in r²SCAN, touch or overlap only slightly, and that functional can close a real gap."]}, "run_times": {"this_property": ["Our DFT code, r²SCAN single point with Bader charges (12 atoms, 384 k-points, spin-polarised): 91 s on 16 vCPUs (AMD EPYC)."]}}